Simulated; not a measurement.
{"formula": "Sc0.7In1.3Ge2O7", "space_group": "C2/m", "property": "random alloy", "of": {"alloy": "(Sc1-xInx)2Ge2O7", "x": 0.65}, "method": {"name": "r²SCAN on a special quasirandom cell of 110 atoms, at 0 K and without the entropy of mixing; the gap is HSE06's without spin–orbit coupling, self-consistent on one k-point, plus what a dense mesh adds in the end members, and with degenerate band edges averaged", "program": "The DFT code, and icet 4.0 for the arrangement", "known_error": "In our tests on crystals other than halides to which it gave 4 to 6 eV, HSE06 missed 14 measured band gaps by 0.4 eV on average, nearly always too narrow, and 28 edges of absorption by as much, either way."}, "notes": ["In our tests two codes' mixing energies differed by up to 1.3 meV per atom, which here would be 0.03 eV in the interaction parameter.", "The distances are means over each shared site's 6 nearest atoms in the structure that is given, and leave out any bond that the cell has formed since."], "caution": "Some of these results are doubtful; see the notes after them.", "values": {"band_gap_eV": 4.46, "band_gap_with_spin_orbit_eV": 4.46, "gap_type": "direct", "valence_top_at": "Γ", "conduction_bottom_at": "Γ", "bowing_at_this_x_eV": null, "end_members_gaps_in_this_structure_eV": {"Sc2Ge2O7": 6.34, "In2Ge2O7": 3.86}, "mixing_energy_meV_per_atom": 0.4, "interaction_parameter_eV_per_shared_site": 0.011, "formation_energy_eV_per_atom": -2.16, "density_g_per_cm3": 5.17, "volume_Å3_per_atom": 12.78, "volume_above_vegards_law_percent": -0.1, "mean_lengths_of_the_given_structures_bonds_Å": {"Sc–O": 2.13, "In–O": 2.18}}, "structure": {"cell": {"a": 6.652, "b": 8.777, "c": 4.932, "beta": 102.47}, "sites": [[{"Sc": 0.35, "In": 0.65}, "4g", 0, 0.3078, 0], ["Ge", "4i", 0.2341, 0, 0.4066], ["O", "2c", 0, 0, 0.5], ["O", "4i", 0.4093, 0, 0.7282], ["O", "8j", 0.239, 0.1658, 0.2096]], "relaxed_in": "r²SCAN", "starting_structure": "one between the relaxed Sc2Ge2O7 and In2Ge2O7, both begun in the structure of Sc2Ge2O7, which is a calculated one from the Open Quantum Materials Database"}, "ground_state": {"method": "r²SCAN", "program": "dft", "energy_above_hull_meV_per_atom": 7}, "notes_on_the_results": {"notes": ["The cell didn't keep the structure that is given, since the atoms of one kind of site moved 0.09 Å together, so its values are those of a distorted form.", "The bowing has no value, since the cell left the end members' symmetry. Taken as they stand, the gaps would give 1.25 eV.", "Among measured and predicted phases the hull is of In2Ge2O7 (Fd-3m) and Sc2Ge2O7 (Fd-3m), and lies 7 meV per atom below the end members in this structure, from which the mixing energy is taken.", "The structure is the supercell's average, in Sc2Ge2O7's symmetry, and the atoms lie up to 0.31 Å from its sites. A learned potential took the relaxation's first steps, and DFT finished it.", "The formation energy is relative to hcp Sc (ferromagnetic in r²SCAN, unlike the real metal; the moments lower that metal by about 40 meV per Sc atom), tetragonal In, diamond Ge and O₂ molecules.", "The In₂Ge₂O₇ on the hull lies 4 meV per atom below a measured form, which is in space group C2/m (COD 8100988)."]}, "run_times": {"this_property": ["r²SCAN single point, 2 runs (11 atoms): 6 s (80 k-points, spin-polarised) and 10 s (270 k-points) on 4 vCPUs (AMD EPYC).", "r²SCAN relaxation (11 atoms, 80 k-points, 4 steps): 6 s on 4 vCPUs (AMD EPYC).", "r²SCAN single point with band energies (11 atoms, 80 k-points, bands at 147 k-points): 7 s on 16 vCPUs (AMD EPYC).", "r²SCAN single point with band energies (11 atoms, 80 k-points, bands at 31 k-points): 7 s on 4 vCPUs (AMD EPYC).", "The learned potential PET-MAD, first guess at the structure, which DFT may not use (11 atoms): 13 s on 4 vCPUs (AMD EPYC).", "r²SCAN single point, 5 runs (11 atoms): from 9 s (80 k-points) to 16 s (288 k-points) on 4 vCPUs (AMD EPYC), summing to 58 s.", "r²SCAN relaxation, 3 runs (11 atoms): from 8 s (48 k-points, 2 steps) to 13 s (60 k-points, 7 steps) on 4 vCPUs (AMD EPYC), summing to 30 s.", "r²SCAN relaxation (110 atoms, 2×2×2 k-mesh, 5 steps): 71 s on 16 vCPUs (AMD EPYC).", "r²SCAN single point with band energies, 4 runs (11 atoms): from 6 s (10 k-points, bands at 6 k-points) to 16 s (75 k-points, bands at 114 k-points) on 4 vCPUs (AMD EPYC), summing to 35 s.", "r²SCAN single point with band energies (110 atoms, 1 k-point, bands at 7 k-points): 26 s on 16 vCPUs (AMD EPYC).", "The learned potential PET-MAD, relaxations of the shaken end members, with the choice of their supercell (110 atoms): 2.4 min on 4 vCPUs (AMD EPYC).", "HSE06 single point with band energies, 4 runs (11 atoms, bands at 6 k-points): from 11 s (48 k-points) to 16 s (10 k-points) on 16 vCPUs (AMD EPYC), summing to 55 s.", "icet and the learned potential PET-MAD, search for a special quasirandom structure, and its relaxation to start DFT from (110 atoms): 2.3 min on 4 vCPUs (AMD EPYC).", "r²SCAN+SOC single point with band energies, 2 runs (11 atoms, 10 k-points, bands at 6 k-points): 12 to 13 s each on 4 vCPUs (AMD EPYC).", "HSE06 single point with unfolded bands (110 atoms, 1 k-point, bands at 6 k-points): 36 min on 16 vCPUs (AMD EPYC).", "Together these used 11 vCPU-hours.", "Its runs, timed or not, include those on its pure end members."]}}